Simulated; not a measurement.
{"formula": "LuMnO3", "space_group": "P6_3cm", "property": "relaxed structure and ground state", "method": {"name": "LDA", "program": "dft", "in_general": "The crystal is relaxed with density functional theory in a plane-wave PAW code, using LDA, the local density approximation, with spin. DFT starts from a learned potential's guess (PET-MAD or PET-OMat) where that lies near the starting structure, and from the starting structure too where the guess goes far. A few collinear magnetic orders are tried wherever a moment survives, and the relaxation keeps the starting symmetry unless such an order lowers it. All this is at 0 K, for perfectly ordered crystals, without zero-point energy, spin–orbit coupling, a Hubbard U or long-range dispersion forces.", "caveats": ["Its PAW files were made for PBE, and in tests two programs' LDA formation energies typically differed by 0.01 eV per atom, and by 0.02 in oxides."]}, "caution": "Some of these results are doubtful; see the notes after them.", "values": {"volume_Å3_per_atom": 11.21, "density_g_per_cm3": 8.24, "formation_energy_eV_per_atom": -2.89, "band_gap_eV": 0.52, "least_direct_gap_eV": 0.57, "magnetic_order": "antiferromagnetic", "net_spin_moment_μB_per_formula_unit": 0.0, "largest_atomic_spin_moment_μB": 2.9}, "structure": {"cell": {"a": 5.865, "c": 11.286}, "sites": [["Lu", "2a", 0, 0, 0], ["Lu", "4b", "1/3", "2/3", 0.0515], ["Mn", "6c", 0.3338, 0, 0.2796], ["O", "2a", 0, 0, 0.3032], ["O", "4b", "1/3", "2/3", 0.2591], ["O", "6c", 0.3007, 0, 0.1162], ["O", "6c", 0.3646, 0, 0.4426]], "relaxed_in": "LDA", "starting_structure": "a measured one from the Crystallography Open Database", "before_relaxation": {"space_group": "P6_3cm", "cell": {"a": 6.038, "c": 11.361}, "sites": [["Lu", "2a", 0, 0, 0], ["Lu", "4b", "1/3", "2/3", 0.0436], ["Mn", "6c", 0.3355, 0, 0.2747], ["O", "2a", 0, 0, 0.3024], ["O", "4b", "1/3", "2/3", 0.2549], ["O", "6c", 0.307, 0, 0.1097], ["O", "6c", 0.3614, 0, 0.4377]]}}, "measured": ["Measured at 293 K: a = 6.038 Å and c = 11.361 Å (Acta Crystallographica E, 2001; COD 2200582). The relaxed volume is 6.3% smaller. In the measured cell, the relaxed fractional coordinates put every atom within 0.06 Å of its measured place."], "notes_on_the_results": {"notes": ["Relaxed LuMnO₃: space group P6_3cm, 30 atoms in the primitive cell, 11.21 Å³ per atom, 8.24 g/cm³", "Neighbours: Lu1 and Lu2 have 7 O at 2.18 to 2.34 Å. Mn has 5 O (2 at 1.85, 2 at 1.97 and 1 at 1.98 Å) [MnO₅ trigonal bipyramid]. O1 and O2 have 3 Mn at 1.97 to 1.98 Å and 1 Lu at 2.22 to 2.34 Å. O3 and O4 have 1 Mn at 1.85 Å and 3 Lu at 2.18 to 2.24 Å. The shortest Lu–Mn distance is 3.17 Å, Mn–Mn 3.38 Å and Lu–Lu 3.39 Å.", "Formation energy: −2.890 eV per atom, from hcp Lu (space group P6_3/mmc), α-Mn (space group I-43m) and O₂ molecules.", "Magnetism: undecided, since the lowest states are too close to rank with confidence. One has a net moment of 1.3 μB per formula unit, and the results here are for another, which is antiferromagnetic, with no net moment. Spins are opposed in 2/3 of the Mn–Mn pairs at 3.39 Å. The moments within atomic spheres, whose radii are about 0.4 of each atom's shortest bond and so grow with it, are Mn ±2.90 and ±2.72; O1 ±0.03; O2 ±0.03; O3 ±0.03; O4 ±0.04 μB.", "This is the lowest state found from 15 collinear starts. On the structure relaxed from parallel spins, rougher runs with fewer k-points give the states these energies in meV per Mn, by the share of Mn–Mn pairs that are opposed: this order (2/3 at 3.40 Å, none at 5.90 Å and 5/9 at 5.96 Å), −136; 2/3 at 3.40 Å, none at 5.90 Å and 4/9 at 5.96 Å, −136; 2/3 at 3.40 Å, 2/3 at 5.90 Å and 1/3 at 5.96 Å, −125; 2/3 at 3.40 Å, 2/3 at 5.90 Å and 2/3 at 5.96 Å, −124; parallel, 0. With each relaxed and with the full k-points, this state lies 140 meV per Mn below parallel spins. The list leaves out further states, from −87 up. In the list, the state at 0 is a metal.", "By our own fit to the orders' energies, the Mn–Mn pairs at 3.40 Å favour opposed spins, yet this order has 1/3 of them parallel. So a non-collinear order, which this search leaves out, is likely to be lower.", "This order shifts atoms by up to 0.01 Å, which is averaged out in the structure above.", "Band gap (LDA): 0.52 eV, indirect, from a point near k = (0.39, 0, 0.39) to A. The least direct gap is 0.57 eV, at Γ. Here k is in the reciprocal axes of the conventional cell."]}, "run_times": {"this_calculation": ["LDA single point, 7 runs (30 atoms): from 15 s (75 k-points, light settings) to 48 s (75 k-points, spin-polarised, light settings) on 4 vCPUs (AMD EPYC), summing to 3.8 min.", "LDA single point, 17 runs (spin-polarised): from 17 s (30 atoms, 75 k-points, light settings) to 84 s (30 atoms, 192 k-points) on 16 vCPUs, summing to 13 min.", "LDA relaxation, 5 runs (spin-polarised): from 31 s (30 atoms, 75 k-points, 5 steps) to 2.1 min (60 atoms, 45 k-points, 6 steps) on 16 vCPUs (AMD EPYC), summing to 5.8 min.", "LDA single point with band energies, 2 runs (30 atoms, 192 k-points, spin-polarised): 2.6 min (bands at 44 k-points) and 3.7 min (bands at 208 k-points) on 16 vCPUs (AMD EPYC).", "Together these used 6.9 vCPU-hours."]}}